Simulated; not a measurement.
{"formula": "Bi14Te13S8", "space_group": "R-3", "property": "phonon spectrum", "method": {"name": "harmonic phonons by finite displacements in r²SCAN+rVV10", "program": "Our DFT code for the forces and phonopy 4.13 for the interpolation, with our own scripts for the force constants and sums", "known_error": "In our tests of r²SCAN, 11 of 136 crystals with a measured structure had an imaginary mode, and in 7 crystals whose lowest mode was at 20i to 73i cm⁻¹, VASP's lay within 9 cm⁻¹ of it."}, "notes": ["The LO–TO splitting is from Born charges and ε∞ found by perturbation theory in our DFT code with r²SCAN.", "A negative frequency is an imaginary one.", "Wavevectors q are in the reciprocal axes of the conventional cell.", "The vibrations are calculated without spin–orbit coupling, which can shift them with such heavy atoms.", "The remaining notes are on the crystal's structure and ground state.", "The ground state's band edges weren't searched for again with spin–orbit coupling, so its gap with that may be too wide. The ground state's two gaps alone don't show whether spin–orbit coupling has inverted the bands.", "Without spin–orbit coupling, the gap in r²SCAN+rVV10 of a compound of Pb, Bi or Po can be far wider than the real one, as it is in PbTe and Bi₂Te₃.", "With spin–orbit coupling a gap in r²SCAN+rVV10 is usually too narrow, unless the bands are inverted, so it needn't be nearer the real one than the gap without."], "caution": "Some of these results are doubtful; see the notes after them.", "structure": {"cell": {"a": 11.206, "c": 30.682}, "sites": [["Bi", "6c", 0, 0, 0.3923], ["Bi", "18f", 0.0432, 0.2295, 0.2772], ["Bi", "18f", 0.052, 0.2475, 0.0613], ["Te", "3a", 0, 0, 0], ["Te", "18f", 0.0518, 0.2408, 0.8833], ["Te", "18f", 0.0618, 0.2426, 0.4509], ["S", "6c", 0, 0, 0.2323], ["S", "18f", 0.0419, 0.237, 0.666]], "relaxed_in": "r²SCAN+rVV10", "starting_structure": "a calculated one from the Materials Project"}, "values": {"has_imaginary_modes": null, "highest_frequency_cm-1": 235, "optical_frequencies_at_gamma_cm-1": [35, 35, 37, 37, 39, 39, 41, 41, 44, 44, 44, 46, 46, 46, 47, 47, 47, 48, 48, 48, 50, 50, 50, 51, 57, 57, 59, 59, 59, 63, 63, 63, 70, 70, 73, 73, 74, 77, 79, 79, 82, 84, 84, 87, 89, 94, 94, 96, 96, 97, 100, 100, 100, 106, 110, 110, 111, 112, 112, 112, 113, 113, 116, 118, 118, 121, 127, 127, 127, 127, 130, 132, 132, 134, 136, 136, 141, 141, 144, 145, 145, 152, 153, 153, 153, 153, 160, 161, 166, 166, 169, 169, 169, 171, 171, 199, 224, 224, 224, 224, 228, 228], "dispersion_cm-1": {"(ζ, 0, 0)": {"ζ = 0": [0, 0, 0, 35, 35, 37, 37, 39, 39, 41, 41, 44, 44, 44, 46, 46, 46, 47, 47, 48, 48, 48, 48, 50, "…", 224, 224, 224, 226, 228, 228], "ζ = 3/4*": [-20, 16, 21, 28, 28, 30, 31, 33, 33, 36, 36, 37, 38, 40, 40, "…", 224, 225, 227, 229, 234], "ζ = 3/2*": [-19, -18, 9, 21, 22, 22, 24, 28, 31, 31, 34, 34, 35, 38, 39, "…", 223, 223, 226, 226, 233, 233]}, "(ζ, ζ, 0)": {"ζ = 0": [0, 0, 0, 35, 35, 37, 37, 39, 39, 41, 41, 44, 44, 44, 46, 46, 46, 47, 47, 48, 48, 48, 48, 50, "…", 224, 224, 224, 226, 228, 228], "ζ = 1/3*": [-13, -8, 8, 12, 20, 26, 27, 28, 31, 33, 34, 35, 37, 38, 39, "…", 224, 224, 228, 231, 234], "ζ = 1/2*": [-19, -18, 9, 21, 22, 22, 24, 28, 31, 31, 34, 34, 35, 38, 39, "…", 223, 223, 226, 226, 233, 233]}, "(0, 0, ζ)": {"ζ = 0": [0, 0, 0, 35, 35, 37, 37, 39, 39, 41, 41, 44, 44, 44, 46, 46, 46, 47, 47, 47, 48, 48, 48, 50, 50, 50, 51, "…", 219, 224, 224, 224, 226, 228, 228], "ζ = 3/4*": [-7, 11, 11, 32, 32, 36, 36, 36, 38, 38, 38, 42, 42, 42, 45, 46, 47, 47, 48, 48, 48, 50, 50, 50, 50, "…", 219, 222, 225, 225, 227, 228, 228], "ζ = 3/2*": [-11, 16, 16, 30, 30, 32, 33, 33, 36, 36, 36, 41, 42, 42, 44, 47, 47, 47, 47, 49, 49, 49, 49, "…", 219, 221, 227, 227, 227, 227, 227]}}, "density_of_states": {"bin_width_cm-1": 20, "percent_of_modes": [2, 11, 15, 8, 12, 15, 12, 9, 7, 2, 0, 6], "percent_imaginary": 1.2}, "mean_frequency_cm-1": null, "zero_point_energy_meV_per_atom": null, "vibrational_entropy_J_per_K_mol_atoms": null, "isochoric_heat_capacity_J_per_K_mol_atoms": null}, "ground_state": {"method": "r²SCAN+rVV10", "program": "our DFT code", "energy_above_hull_meV_per_atom": 17, "magnetic_order": "none"}, "notes_on_the_results": {"notes": ["The force constants are from frozen waves at Γ alone, on a superlattice that is at least 11 Å across.", "It isn't settled whether any mode is imaginary. Although no mode is imaginary at the wavevectors that were calculated, the interpolation makes 1.2% of the modes between them imaginary, down to 24i cm⁻¹. The interpolation dips at q = (1/6, 1/6, 0) too, where there is no direct result.", "The optical frequencies at Γ are without the shift of the longitudinal modes, which takes none above the highest.", "No wave that doubles the cell was calculated.", "The sums over the modes don't count as values, since they need every mode to be real, which is in doubt. With every imaginary mode, which is 1.2% of all, taken as a real one of the same size, the sums over the zone give a mean frequency of 102 cm⁻¹, a zero-point energy of 19.0 meV per atom, and at 298 K an entropy of 47.4 and a heat capacity of 24.3 J/(K·mol of atoms).", "The dispersion's lines are in the reciprocal axes of the conventional cell, and run from Γ up to the wave that doubles the primitive cell. A point with * is interpolated, which is least sure for the lowest branches, and can make a real mode imaginary. At ζ = 0 the longitudinal modes have their shift for that direction. Here the interpolation may well make the lowest modes too soft. Only the lowest and the highest modes are listed, and … stands for the rest."]}, "run_times": {"this_property": ["Our DFT code, r²SCAN+rVV10 single point, 37 runs (35 atoms, 4×4×4 k-mesh): 81 s to 8.7 min each on 16 vCPUs, summing to 2.8 h.", "Our DFT code, r²SCAN DFPT permittivity and Born charges with their ground state (35 atoms, 50 k-points, further k-points of its own for the field's response): 6.7 min on 16 vCPUs (AMD EPYC).", "phonopy, phonon spectrum and thermal properties from given force constants (35 atoms): 25 s on 4 vCPUs (Intel Xeon).", "phonopy, phonon density of states from given force constants (35 atoms): 7 s on 4 vCPUs (Intel Xeon).", "phonopy, phonon dispersion from given force constants (35 atoms): 2 s on 4 vCPUs (Intel Xeon).", "Together these used 47 vCPU-hours."]}}